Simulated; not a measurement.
{"material": "amorphous Ta₈₀Si₂₀", "nominal_atomic_percent": {"Si": 20.0, "Ta": 80.0}, "how_its_cells_were_made": "The learned potential PET-MAD-S 1.6 cooled 6 melts of about 100 atoms (starting temperature 3300 to 3500 K) at 36 to 39 K/ps, with its pressure corrected to DFT's, to 45% of their starting temperature, and then to 300 K in a few ps. VASP, in r²SCAN at one k-point, without spin, then relaxed each glass's atoms and volume at 0 K. So fast a quench leaves more disorder than a real glass has, and the composition may really crystallise or unmix.", "cell": "Number 4 of 6. One cell's values scatter about the glass's.", "atoms_in_the_cell": {"Si": 20, "Ta": 80}, "structure": {"method": "A learned potential's quench, relaxed in r²SCAN by VASP.", "cubic_cell_side_angstrom": 12.031, "positions_angstrom": {"Si": [[9.66, 5.61, 8.57], [3.4, 6.91, 6.28], [3.57, 10.7, 4.45], [3.02, 0.76, 5.54], [7.22, 10.14, 7.14], [7.03, 11.29, 2.89], [5.59, 6.09, 2.88], [7.55, 1.94, 3.67], [1.78, 6.06, 10.56], [10.96, 3.1, 0.15], [6.61, 7.1, 4.74], [9.97, 4.79, 3.62], [10.62, 8.06, 6.97], [11.27, 0.49, 4.38], [3.81, 7.7, 1.83], [8.88, 5.6, 0.11], [5.67, 9.18, 11.97], [4.51, 0.74, 9.19], [9.53, 0.95, 9.17], [1.54, 4.3, 2.3]], "Ta": [[6.1, 6.45, 0.39], [2.11, 4.77, 6.5], [11.8, 11.35, 9.94], [4.69, 5.28, 7.94], [8.68, 3.17, 7.5], [9.72, 10.41, 7.59], [1.83, 0.37, 7.88], [4.26, 8.12, 4.27], [8.62, 10.65, 9.97], [4.85, 5.12, 5.18], [11.19, 7.4, 3.57], [10.39, 10.37, 0.13], [10.75, 7.75, 0.73], [6.08, 9.97, 4.79], [4.49, 11.65, 11.59], [8.5, 6.62, 2.54], [1.12, 11.04, 5.51], [6.52, 8.56, 2.38], [8.09, 8.22, 11.64], [3.77, 4.97, 1.28], [4.26, 5.23, 10.57], [1.02, 7.73, 5.76], [2.47, 6.21, 3.75], [5.02, 11.6, 6.86], [7.36, 0.63, 7.75], [3.19, 9.53, 6.65], [0.16, 0.8, 0.54], [3.86, 2.54, 7.09], [2.88, 10.4, 9.52], [0.24, 4.7, 4.59], [0.75, 8.51, 10.63], [9.41, 0.38, 2.49], [8.82, 3.29, 1.8], [5.58, 3.44, 2.67], [7.28, 5.61, 6.99], [6.35, 2.7, 5.9], [6.37, 1.22, 1.29], [9.13, 3.52, 10.26], [3.32, 8.37, 11.46], [1.79, 9.09, 3.2], [6.96, 1.03, 10.45], [10.99, 0.67, 7.0], [3.21, 1.6, 1.4], [0.49, 9.62, 7.88], [11.23, 5.23, 1.54], [6.81, 3.65, 11.85], [7.6, 4.59, 4.41], [9.07, 9.49, 2.67], [11.76, 2.22, 9.84], [7.45, 10.92, 0.39], [11.71, 10.62, 2.51], [2.0, 3.86, 9.09], [5.49, 7.59, 9.8], [8.17, 8.0, 8.35], [2.77, 7.46, 8.66], [4.41, 2.54, 11.28], [9.86, 2.61, 5.0], [10.37, 8.29, 9.77], [1.38, 6.77, 1.02], [5.62, 8.08, 7.01], [11.36, 5.36, 10.69], [1.9, 0.29, 3.2], [5.12, 0.81, 4.04], [11.78, 2.49, 2.71], [9.42, 1.02, 11.77], [11.42, 3.84, 7.55], [0.89, 2.13, 5.7], [5.99, 3.17, 8.99], [5.88, 10.33, 9.5], [7.35, 5.63, 9.88], [2.16, 1.04, 10.58], [1.51, 3.65, 11.84], [10.79, 9.95, 5.1], [1.77, 10.64, 0.34], [8.29, 11.87, 5.24], [0.2, 6.47, 8.26], [3.04, 3.04, 4.12], [4.48, 10.57, 2.08], [8.55, 8.52, 5.38], [9.9, 5.79, 5.94]]}}, "density": {"method": "The volume that VASP's r²SCAN gave after the learned potential's quench.", "known_error": "Against 31 measured amorphous metals it was 3% high on average, and its root-mean-square error in a change was 9%.", "g_per_cm3": 14.3}, "resistivity": {"method": "Calculated by the Kubo–Greenwood formula, in r²SCAN without spin, by our plane-wave PAW DFT code, at 500 eV on a shifted 3×3×3 mesh. The formula's delta function is broadened to a half-width of 0.1 eV at 1/e of its height. The conductivity is averaged over the axes. The structure is VASP's relaxed one, with no thermal motion, so the temperature enters only by the Fermi function. Spin–orbit coupling, localisation beyond the cell, and a real sample's impurities, voids and surfaces are left out.", "known_error": "It narrowly missed our bar on 93 measured amorphous metals with under 40% of Mn, Fe and Co. It was about 10% low on average, and the root-mean-square error of the logarithm was 26% (32% among films), against 53% for one constant. By a split made afterwards, the 71 that are based on transition metals give 21% against 28%, with 83% of clearly different pairs in the right order, where our bar is 85%. All ten that measure over 300 µΩ cm came out at 0.4 to 0.7 of that. Only one of the 93 held nitrogen, and none was a boride or phosphide of an early transition metal.", "cautions": ["Some of these results are doubtful; see the notes after them."], "at_300_k_microohm_cm": 174.0, "at_other_broadenings_microohm_cm": {"0.05 eV": 182.0, "0.2 eV": 168.0, "0.4 eV": 164.0}, "notes_on_the_results": {"cautions": ["In this cell, the program found no broadening at which the conductivity is level at 300 K.", "Among the checked alloys that were calculated at 100 to 200 µΩ cm, one constant did as well as this method (22%), so a small difference from another such alloy may not be real."]}}, "density_of_states": {"method": "Our sums over the same levels, in r²SCAN without spin, by our plane-wave PAW DFT code, each broadened by exp(−x²/s²) with s = 0.15 eV, and counting both spins.", "known_error": "It wasn't checked against measurements. A measured Sommerfeld coefficient is larger than the bare one, by the electrons' coupling to vibrations and spins.", "at_the_fermi_level_per_ev_and_atom": 0.66}, "run_times": ["r²SCAN ground state and Kubo–Greenwood sums in our DFT code (100 atoms): 313 s on 16 vCPUs (AMD EPYC)."]}